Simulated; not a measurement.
{"formula": "HgTe", "space_group": "F-43m", "property": "a calculation that gave no result", "of": {"calculation": "the Boltzmann equation for a metal", "settings": {"spin-orbit": false, "functional": "r2SCAN"}}, "method": {"name": "An attempt at harmonic phonons and their coupling to the electrons by linear response in r²SCAN, without spin–orbit coupling, and then at the Boltzmann equation", "program": "dft"}, "caution": "The crystal's structure or ground state is in some doubt; see the notes after the results.", "structure": {"cell": {"a": 6.526}, "sites": [["Hg", "4a", 0, 0, 0], ["Te", "4c", 0.25, 0.25, 0.25]], "relaxed_in": "r²SCAN+rVV10", "starting_structure": "a measured one from the Crystallography Open Database"}, "ground_state": {"method": "r²SCAN+rVV10", "program": "dft", "energy_above_hull_meV_per_atom": 0, "magnetic_order": "none"}, "notes_on_the_results": {"notes": ["No value is given. The calculation couldn't be completed. The run wasn't on the structure given, but on the one to which it relaxes again in r²SCAN without dispersion forces.", "The remaining notes are on the crystal's structure and ground state.", "The ground state's bands, in r²SCAN+rVV10, touch or overlap only slightly, and that functional can close a real gap."]}, "run_times": {"this_calculation": ["r²SCAN single point (2 atoms, 5×5×5 k-mesh): 1 s on 4 vCPUs (AMD EPYC).", "r²SCAN relaxation, 2 runs (2 atoms): 21 s (14×14×14 k-mesh, 2 steps) and 26 s (11×11×11 k-mesh, 4 steps) on 4 vCPUs (Intel Xeon).", "r²SCAN DFPT electron–phonon coupling with its ground state, Boltzmann resistivity and Eliashberg equations, stopped by an error, 2 runs (2 atoms): 2.5 min (9×9×9 k-mesh, 3×3×3 q-mesh) and 19 min (12×12×12 k-mesh, 4×4×4 q-mesh) on 16 vCPUs (AMD EPYC).", "Together these used 5.8 vCPU-hours."]}}